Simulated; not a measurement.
{"formula": "ScAlO3", "space_group": "Pnma", "property": "core-level shift in X-ray photoemission", "of": {"line": "Sc 2p", "reference": "scandium, in space group 194"}, "method": {"name": "r²SCAN without spin–orbit coupling, with a core electron taken out of one atom in a supercell of 80 atoms, and the valence electrons relaxed (ΔSCF). Our own script subtracts the reference crystal's result", "program": "VASP 6.6.1, with our DFT code and pydefect 0.10.1 for a charged supercell's images", "known_error": "In our tests on 16 lines of oxides with a gap, 11 shifts were 0.4 to 1.5 eV above the measured ones, by 1.1 on average, and the others, which were Ti's and those of the narrow-gap Bi₂O₂Se, were up to 0.8 below them."}, "notes": ["The hole leaves the supercell charged. The screening part includes a correction of +0.56 eV for its periodic images, with the electrons' permittivity of 4.0 to 4.2 that our DFT code gives in r²SCAN.", "Counted from the valence band's top, as the known error's measurements of such crystals are too, a shift tells as much of that top as of the atom's charge. Counted from the Fermi level, as most spectra are, the line would lie higher by up to that top's real distance from the conduction band. The top is r²SCAN's, whose error differs between kinds of state, so a small shift between two crystals with unlike tops may be the functional's.", "A positive shift is a higher binding energy than the reference's. The initial-state part is from the level's depth in the ground state, and the screening part is positive where the hole is screened less well than in the reference. Satellites, vibrations and surfaces are left out.", "The level's depth is from the crystal's own cell, and the screening part from two runs of the supercell with the same settings, with the hole and without. There the hole's atom is a species of its own, and the others may have softer PAW files.", "The reference was calculated at its measured structure.", "The remaining notes are on the crystal's structure and ground state.", "The gap in r²SCAN is typically 20 to 30% too narrow, by our tests."], "structure": {"cell": {"a": 5.223, "b": 7.211, "c": 4.928}, "sites": [["Sc", "4c", 0.0695, 0.25, 0.4783], ["Al", "4a", 0, 0, 0], ["O", "4c", 0.4555, 0.25, 0.6208], ["O", "8d", 0.1948, 0.5617, 0.6916]], "relaxed_in": "r²SCAN", "starting_structure": "a measured one from the Crystallography Open Database"}, "values": {"binding_energy_from_the_valence_band_top_eV": 398.78, "binding_energy_shift_eV": 0.48, "initial_state_part_eV": -2.06, "screening_part_eV": 2.54, "counted_from": "the valence band's top", "reference_counted_from": "the Fermi level"}, "ground_state": {"method": "r²SCAN", "program": "our DFT code", "energy_above_hull_meV_per_atom": 14, "magnetic_order": "none"}, "run_times": {"this_property": ["Our DFT code, r²SCAN DFPT permittivity and Born charges with their ground state (20 atoms, 72 k-points): 88 s on 16 vCPUs (Intel Xeon).", "pydefect, image-charge correction: 2 s on 4 vCPUs (AMD EPYC).", "Its runs, timed or not, include those on its reference."]}}